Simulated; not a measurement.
{"formula": "LaAu2Ge2", "space_group": "I4/mmm", "property": "sound speeds, the Debye temperature, and rough estimates of the thermal conductivity", "method": {"name": "Christoffel's equation for sound, starting from the crystal as relaxed in r²SCAN+rVV10", "program": "dft", "run_in": "r²SCAN+rVV10", "by_quantity": ["Debye temperature, longitudinal speed of sound, transverse speed of sound: r²SCAN+rVV10, from the elastic constants"], "in_general": "The elastic constants, from strained cells in the ground state's own method, give the speeds and the Debye temperature. Cahill's model gives the conductivity of a glass, and Slack's formula a rough one for the crystal, with no scattering calculated and the anharmonicity guessed from Poisson's ratio. In our test on 51 measured crystals, with r²SCAN's elastic constants, Slack's was typically off by a factor of 2.6, either way. The ground state's own program gives the stresses. Our own scripts fit the elastic constants to them, and apply the published formulas."}, "caution": "Some of these results are doubtful; see the notes after them.", "structure": {"cell": {"a": 4.443, "c": 10.459}, "sites": [["La", "2a", 0, 0, 0], ["Au", "4d", 0, 0.5, 0.25], ["Ge", "4e", 0, 0, 0.3827]], "relaxed_in": "r²SCAN+rVV10", "starting_structure": "a calculated one from the Alexandria database"}, "values": {"longitudinal_sound_speed_of_a_polycrystal_in_km/s": 3.82, "shear_sound_speed_of_a_polycrystal_in_km/s": 1.92, "Debye_mean_of_the_sound_speeds_in_km/s": 2.14, "highest_sound_speed_in_any_direction_in_km/s": 4.01, "lowest_sound_speed_in_any_direction_in_km/s": 1.56, "acoustic_impedance_of_a_polycrystal_in_MRayl": 41.6, "Debye_temperature_from_the_elastic_constants_in_K": 232, "least_lattice_thermal_conductivity_at_300_K_by_Cahill's_model_in_W/(m_K)": 0.54, "lattice_thermal_conductivity_at_300_K_by_Slack's_formula_in_W/(m_K)": null}, "notes_on_the_results": {"notes": ["Sound, from the elastic constants by the DFT code's r²SCAN+rVV10: in a polycrystal 3.82 km/s lengthwise and 1.92 in shear, from a bulk modulus of 105 GPa, a shear modulus of 40.1 GPa and a density of 10.91 g/cm³. Its acoustic impedance is 41.6 MRayl.", "The three waves' speeds in km/s are 3.86, 2.13 and 1.56 along a; 3.83, 2.13 and 2.13 along c. Over all directions they range from 1.56 to 4.01.", "Debye temperature: 232 K, from a mean speed of 2.14 km/s, which is over the single crystal's directions and weights the slowest waves most.", "Cahill's model gives 0.54 W/(m K) at 300 K for the conductivity that its lattice would have as a glass, which is roughly the least that it could have.", "In r²SCAN+rVV10 it is a metal, whose electrons carry and scatter heat, so Slack's estimate is left out.", "A strain moves atoms by up to 0.07 Å, so a constant may depend on the strain's size."]}, "run_times": {"this_calculation": ["r²SCAN+rVV10 relaxation in a fixed cell for the elastic constants, 5 runs (5 atoms, 15×15×15 k-mesh): from 17 s (3 steps) to 3.5 min (5 steps) on 16 vCPUs, summing to 7.1 min.", "r²SCAN+rVV10 single point for the elastic constants (5 atoms, 15×15×15 k-mesh): 16 s on 16 vCPUs (AMD EPYC).", "Together these used 2.0 vCPU-hours."]}}